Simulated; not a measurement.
{"formula": "FeTe2", "space_group": "Pnnm", "property": "relaxed structure and ground state", "method": {"name": "r²SCAN-L", "program": "VASP 6.6.1", "in_general": "The crystal is relaxed with density functional theory in VASP, a plane-wave PAW code, using r²SCAN-L, a meta-GGA functional that takes the density's Laplacian in place of the orbitals' kinetic energy, with spin. DFT starts from a learned potential's guess (PET-MAD or PET-OMat) where that lies near the starting structure, and from the starting structure too where the guess goes far. A few collinear magnetic orders are tried wherever a moment survives, and the relaxation keeps the starting symmetry unless such an order lowers it. All this is at 0 K, for perfectly ordered crystals, without zero-point energy, spin–orbit coupling, a Hubbard U or long-range dispersion forces. VASP gives the energies, forces and stresses, and our own optimiser moves the atoms and the cell, with the stress corrected for the finite cutoff. With moments it converges badly in VASP at these settings. In our tests on 16 small magnets a tenth of its runs failed, and only four crystals had a result after four or more hours on 16 CPUs. Four elements that it doesn't take here converged in it to energies that seem too low by over 0.1 eV per atom, and a compound could do the same.", "caveats": ["Spin–orbit coupling, which is left out, may narrow or close this gap. In our tests on 257 tellurides, pooled over methods from PBE and r²SCAN to hybrids and G₀W₀, it took 0.2 eV off the gap in the median, and up to 0.6.", "In our tests this functional took one or more elements, which it isn't run on, to energies that seem too low by over 0.1 eV per atom. A compound could do the same."]}, "values": {"volume_Å3_per_atom": 21.43, "density_g_per_cm3": 8.03, "formation_energy_eV_per_atom": -0.135, "band_gap_eV": 0.32, "least_direct_gap_eV": 0.83, "magnetic_order": "none"}, "structure": {"cell": {"a": 5.272, "b": 6.268, "c": 3.891}, "sites": [["Fe", "2a", 0, 0, 0], ["Te", "4g", 0.2245, 0.3629, 0]], "relaxed_in": "r²SCAN-L", "starting_structure": "a calculated one from the Materials Project", "before_relaxation": {"space_group": "Pnnm", "cell": {"a": 5.244, "b": 6.243, "c": 3.874}, "sites": [["Fe", "2a", 0, 0, 0], ["Te", "4g", 0.2243, 0.3628, 0]]}}, "notes_on_the_results": {"notes": ["Relaxed FeTe₂: space group Pnnm, 6 atoms in the primitive cell, 21.43 Å³ per atom, 8.03 g/cm³", "Neighbours: Fe has 6 Te (2 at 2.56 and 4 at 2.58 Å) [FeTe₆ octahedron, angles 82 to 98°]. Te has 3 Fe (1 at 2.56 and 2 at 2.58 Å) and 1 Te at 2.93 Å. The shortest Fe–Fe distance is 3.89 Å.", "Formation energy: −0.135 eV per atom, from ferromagnetic bcc Fe (space group Im-3m) and trigonal Te (space group P3_121).", "Magnetism: no moments. No lower state came from starting with parallel or opposed spins.", "Band gap (r²SCAN-L): 0.32 eV, indirect, from a point near k = (0.29, 0, 0) to the zone-boundary point k = (0, 0.5, 0.5). The least direct gap is 0.83 eV, at a point near k = (0.19, 0, 0). Spin–orbit coupling, which is left out, may narrow or close this gap. In our tests on 257 tellurides, pooled over methods from PBE and r²SCAN to hybrids and G₀W₀, it took 0.2 eV off the gap in the median, and up to 0.6. Here k is in the reciprocal axes of the conventional cell."]}, "run_times": {"this_calculation": ["The learned potential PET-OMat, first guess at the structure, which DFT may not use (6 atoms): 9 s on 4 vCPUs (AMD EPYC).", "VASP, r²SCAN-L single point, 8 runs (6 atoms): from 95 s (72 k-points, light settings) to 13 min (210 k-points, spin-polarised, light settings) on 4 vCPUs, summing to 43 min.", "VASP, r²SCAN-L single point, 3 runs (12 atoms, spin-polarised, light settings): from 6.6 min (80 k-points) to 29 min (90 k-points) on 16 vCPUs (AMD EPYC), summing to 46 min.", "The learned potential PET-OMat, finite-difference Hessian to precondition DFT's relaxation (6 atoms): 9 s on 4 vCPUs (Intel Xeon).", "VASP, r²SCAN-L relaxation (6 atoms, 72 k-points, 4 steps): 5.4 min on 16 vCPUs (AMD EPYC).", "VASP, r²SCAN-L single point, with its SCF unconverged, 2 runs (6 atoms, 180 k-points, spin-polarised, light settings): 61 min to 1.7 h each on 4 vCPUs (AMD EPYC).", "VASP, check of an input that wasn't run, unfinished: 2 s on 4 vCPUs (AMD EPYC).", "VASP, r²SCAN-L single point with band energies (6 atoms, 160 k-points, bands at 230 k-points): 3.8 min on 16 vCPUs (AMD EPYC).", "Together these used 28 vCPU-hours."]}}